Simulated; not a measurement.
{"material": "amorphous SiO₂/largely crystalline HfO₂ with an oxide layer of 50% La and 50% Nb, at 10.9×10¹⁴ cations/cm²", "family": "thinner and thicker dipole layers between amorphous silica and largely crystalline hafnia", "design": {"dopant": "La", "codopant": "Nb", "share": 50, "cations": 12}, "added_cations_1e14_per_cm2": {"La": 5.44, "Nb": 5.44}, "method": "Learned potentials made this structure. NEP89 quenched the two films, and PET-MAD relaxed them, and then, with every mass set to 25 u, melted the middle of the stack at 5000 K, held it at 3200 K for 4.5 ps, cooled it to 1400 K in 9 ps and then to 100 K, and relaxed it. r²SCAN at 500 eV (PAW, Γ point, dipole correction) then relaxed it for up to 12 steps, towards 0.12 eV/Å. Atoms tagged 0 stayed where the potentials put them, and those tagged 2 moved as one body. The undoped stacks' and crystalline oxides' values were calculated beforehand in the DFT code, with the same PAW files. A threshold shift is the vacuum step of a blank, which is the same stack with a layer of HfO₂, less this stack's. The blank's layer has as many cations as this one. What HSE06 adds to the blank is taken from a blank with eight. No cell was tested for whether bonds still join the silica to the hafnia.", "check_against_measurements": "At this dose the method failed its check. With La, Al and Y, mean shifts from the blank were 0.37 V off, where predicting no shift gives 0.29, though the three came out in the measured order. From the stack with no layer, which wasn't the check's zero, they were 0.20 V off. The measured values were interpolated or scaled from other doses, and the other elements and quantities are unchecked at this one. Measured with La alone, in other stacks: −55 mV for each 10¹⁴/cm² (Suarez-Segovia et al., IEEE Electron Device Letters), and −0.35 V from a cap of unknown dose (Sato et al., VLSI Symposium 2008). No measured shift was compared for Nb.", "limits": "There is no silicon channel, gate metal or fixed charge, and the layer was put at the interface by hand. The potentials have no explicit long-range electrostatics. PET-MAD's energies favour large dipoles more than r²SCAN's do, so it probably exaggerates differences between layers. The slab's free faces can set its gap. The melt's height is fixed by an assumed volume for each oxide, which the added thickness mostly repeats.", "note": "This is one small glass. Its step scatters from glass to glass by 0.6 to 1.2 V, depending on the layer, so only the mean of many is a prediction. A state's shares are as the DFT code divides it among the atoms, and another division would give other shares.", "zero_of_the_shifts": "The blank only adds HfO₂ to HfO₂, which should shift nothing, yet its vacuum step lies 0.41 ± 0.05 V from that of the stack with no layer, for an unknown cause. So the zero of these shifts is unsure by about that much, and those from the blank were mostly more negative than the measured ones.", "threshold_shift_of_all_cells_V": {"mean": -0.447, "standard_error": 0.075, "cells": 128, "mean_from_the_stack_with_no_layer": -0.037}, "r2SCAN": {"vacuum_step_hafnia_less_silica_eV": -0.891, "slab_gap_eV": 3.231, "highest_filled_state_shares": {"Si": 0.0, "O": 0.95, "Hf": 0.04, "La": 0.0, "Nb": 0.0}, "lowest_empty_state_shares": {"Si": 0.0, "O": 0.35, "Hf": 0.03, "La": 0.03, "Nb": 0.6}, "threshold_shift_V": -1.185, "largest_force_left_eV_per_angstrom": 0.083, "dopants": {"La": {"effective_coordination_number": 5.76, "oxygen_bond_angstrom": 2.429, "share_of_its_oxygens_on_Si": 0.34, "share_of_its_oxygens_on_Hf": 0.47}, "Nb": {"effective_coordination_number": 4.64, "oxygen_bond_angstrom": 1.916, "share_of_its_oxygens_on_Si": 0.31, "share_of_its_oxygens_on_Hf": 0.31}}, "Si_O_Si_bridges": 41, "oxygens_on_one_Si": 14, "O_O_bonds": 0}, "structure_from_the_learned_potentials": {"cell_angstrom": [10.5, 10.5, 31.0], "elements": "Si Si Si O O Si O Si O O O O O Si O Si O Si O O O Si O O Si O O O O O Si Si Si O Si Si O Si O O O O Si O Si O O O O O Si Si O O O Si Si O O O Si O O Si O O O O O O O O Hf O O O Hf O O O O O O O O O O O Hf Hf O O O O Hf O Hf Hf Hf Hf Hf O O O O Hf O Hf O Hf Hf O O O O Hf O O Hf O Hf Hf Hf O O Hf Hf O Hf Hf O O O O Hf O O O O O O O O O O La O Nb O O Nb O O La O O La O O Nb La O O Nb O O O O La O O O O Nb O La O O O Nb", "tags": "100000100111101010100010000011111100110000011010001111111110111101101000122212212212222111111221112121211212122211211122211221112212212111221221111111111111111111111111111111111111", "positions_angstrom": [[2.92, 4.815, 15.692], [4.351, 6.326, 8.721], [2.448, 8.462, 7.872], [2.838, 4.144, 6.032], [7.627, 9.33, 5.174], [5.653, 1.527, 7.622], [5.134, 0.804, 8.93], [7.677, 0.293, 5.869], [6.146, 0.677, 6.302], [0.435, 0.094, 11.007], [8.279, 2.53, 11.943], [3.57, 6.432, 10.146], [3.84, 5.16, 14.404], [7.079, 5.138, 5.975], [7.212, 7.515, 12.086], [1.261, 4.443, 6.282], [1.164, 2.161, 9.51], [0.442, 7.311, 6.223], [4.849, 9.499, 10.708], [1.574, 8.473, 6.489], [0.241, 3.421, 5.481], [9.214, 2.897, 5.797], [8.447, 5.175, 12.018], [8.537, 1.519, 5.138], [8.112, 7.9, 5.804], [5.745, 7.101, 8.563], [7.882, 7.853, 7.425], [10.353, 6.924, 7.674], [9.891, 3.897, 10.186], [8.507, 9.924, 11.712], [0.111, 7.633, 9.161], [9.487, 10.162, 10.438], [7.292, 6.075, 11.344], [2.012, 4.401, 10.337], [7.291, 6.694, 8.414], [4.309, 4.074, 6.711], [2.73, 6.366, 16.314], [2.112, 5.976, 10.77], [3.362, 9.729, 8.22], [4.557, 2.524, 7.023], [8.149, 4.062, 5.413], [8.451, 0.153, 7.287], [8.473, 1.536, 8.155], [0.658, 6.557, 10.263], [4.043, 10.342, 9.562], [7.405, 5.312, 7.566], [1.416, 8.573, 9.08], [3.285, 7.091, 7.786], [7.002, 2.208, 8.225], [9.685, 7.836, 5.37], [1.758, 6.704, 17.65], [9.286, 3.838, 11.715], [7.911, 6.442, 9.859], [1.772, 2.041, 12.222], [9.466, 1.066, 18.21], [7.713, 8.902, 12.704], [4.909, 10.109, 12.245], [8.958, 0.941, 9.588], [2.964, 0.618, 10.447], [4.376, 4.826, 8.145], [1.548, 1.26, 10.825], [5.888, 5.303, 11.405], [8.532, 8.625, 14.046], [0.828, 3.741, 9.4], [0.984, 4.418, 7.902], [9.504, 8.705, 9.685], [6.874, 1.012, 18.042], [9.368, 2.627, 7.395], [10.427, 3.765, 12.84], [7.318, 6.586, 5.24], [1.026, 5.926, 5.644], [5.529, 4.662, 5.785], [9.214, 1.187, 20.533], [3.786, 6.402, 24.04], [6.273, 1.156, 25.799], [3.786, 9.902, 24.041], [6.478, 2.927, 21.766], [6.315, 6.403, 23.842], [1.068, 6.398, 23.863], [5.216, 4.597, 22.229], [6.272, 4.654, 25.796], [3.474, 1.149, 25.859], [5.407, 2.776, 20.008], [8.713, 8.15, 25.862], [1.028, 4.649, 25.819], [6.273, 8.159, 25.792], [9.042, 2.896, 24.047], [7.773, 6.389, 20.177], [1.397, 9.89, 21.7], [4.033, 8.237, 20.161], [5.108, 8.258, 22.088], [10.428, 4.637, 22.218], [7.63, 8.174, 21.954], [6.315, 9.91, 23.838], [2.325, 6.4, 25.442], [2.728, 9.992, 19.936], [1.215, 6.398, 21.787], [9.11, 4.7, 20.543], [10.16, 1.147, 24.342], [6.542, 9.975, 21.801], [7.566, 9.901, 25.427], [2.447, 8.024, 21.538], [1.07, 9.901, 23.861], [7.734, 1.181, 22.017], [2.341, 4.837, 21.353], [2.324, 2.898, 25.442], [8.89, 6.634, 16.067], [10.157, 4.647, 24.345], [8.081, 2.714, 16.649], [7.566, 6.4, 25.429], [2.324, 9.9, 25.443], [9.042, 9.898, 24.045], [10.426, 8.212, 22.222], [2.478, 1.129, 21.888], [6.317, 2.899, 23.839], [1.406, 2.965, 21.62], [7.759, 1.05, 14.618], [5.145, 1.158, 22.115], [7.565, 2.897, 25.428], [3.473, 8.15, 25.858], [4.904, 4.652, 24.323], [6.343, 6.33, 21.721], [6.975, 3.051, 18.394], [1.07, 2.894, 23.86], [3.788, 2.901, 24.043], [9.052, 8.117, 20.568], [3.924, 1.203, 20.298], [7.926, 2.831, 20.194], [4.903, 8.154, 24.321], [4.905, 1.152, 24.322], [0.673, 7.806, 17.154], [1.029, 8.151, 25.819], [8.712, 4.647, 25.86], [1.263, 5.246, 18.119], [10.158, 8.15, 24.344], [8.6, 4.504, 18.486], [10.462, 1.13, 22.133], [1.509, 1.848, 17.481], [1.029, 1.151, 25.819], [8.715, 1.146, 25.861], [2.737, 7.297, 18.81], [9.043, 6.399, 24.05], [3.472, 4.651, 25.857], [10.459, 9.852, 20.223], [10.42, 2.964, 20.209], [3.725, 4.593, 19.226], [8.359, 8.355, 18.561], [1.136, 2.765, 14.002], [4.167, 1.379, 18.13], [3.428, 3.784, 16.805], [6.818, 9.548, 18.496], [5.196, 1.258, 12.227], [2.722, 10.302, 16.328], [4.309, 4.059, 12.439], [6.378, 9.804, 12.987], [3.767, 9.45, 13.121], [0.948, 10.054, 17.983], [2.884, 2.228, 14.673], [7.254, 9.652, 16.626], [3.109, 1.573, 16.62], [2.867, 7.589, 14.024], [7.891, 10.037, 20.194], [5.57, 8.187, 18.356], [9.755, 8.119, 15.449], [10.475, 1.968, 15.076], [5.358, 9.987, 20.067], [2.407, 6.077, 12.332], [2.635, 2.699, 19.991], [10.405, 3.53, 17.266], [5.847, 4.574, 17.965], [0.66, 7.758, 14.362], [4.945, 6.419, 20.258], [1.389, 4.351, 15.203], [8.333, 0.794, 16.548], [9.801, 9.955, 16.168], [7.26, 6.372, 17.753], [6.184, 3.214, 13.665], [10.311, 6.452, 20.316], [7.683, 4.642, 21.943], [6.964, 1.738, 13.088]]}, "structure_after_r2SCAN": {"cell_angstrom": [10.5, 10.5, 31.0], "elements": "Si Si Si O O Si O Si O O O O O Si O Si O Si O O O Si O O Si O O O O O Si Si Si O Si Si O Si O O O O Si O Si O O O O O Si Si O O O Si Si O O O Si O O Si O O O O O O O O Hf O O O Hf O O O O O O O O O O O Hf Hf O O O O Hf O Hf Hf Hf Hf Hf O O O O Hf O Hf O Hf Hf O O O O Hf O O Hf O Hf Hf Hf O O Hf Hf O Hf Hf O O O O Hf O O O O O O O O O O La O Nb O O Nb O O La O O La O O Nb La O O Nb O O O O La O O O O Nb O La O O O Nb", "tags": "100000100111101010100010000011111100110000011010001111111110111101101000122212212212222111111221112121211212122211211122211221112212212111221221111111111111111111111111111111111111", "positions_angstrom": [[2.991, 4.926, 15.579], [4.351, 6.326, 8.721], [2.448, 8.462, 7.872], [2.838, 4.144, 6.032], [7.627, 9.33, 5.174], [5.653, 1.527, 7.622], [5.114, 0.827, 8.93], [7.677, 0.293, 5.869], [6.146, 0.677, 6.302], [0.413, 0.053, 10.99], [8.324, 2.599, 11.816], [3.567, 6.443, 10.138], [3.979, 5.264, 14.345], [7.079, 5.138, 5.975], [7.098, 7.536, 12.052], [1.261, 4.443, 6.282], [1.109, 2.139, 9.474], [0.442, 7.311, 6.223], [4.856, 9.518, 10.689], [1.574, 8.473, 6.489], [0.241, 3.421, 5.481], [9.214, 2.897, 5.797], [8.438, 5.242, 12.019], [8.537, 1.519, 5.138], [8.112, 7.9, 5.804], [5.745, 7.101, 8.563], [7.882, 7.853, 7.425], [10.353, 6.924, 7.674], [9.904, 3.975, 10.145], [8.406, 9.936, 11.603], [0.127, 7.611, 9.168], [9.468, 10.142, 10.401], [7.252, 6.087, 11.329], [2.048, 4.364, 10.289], [7.291, 6.694, 8.414], [4.309, 4.074, 6.711], [2.809, 6.487, 16.181], [2.133, 5.927, 10.759], [3.362, 9.729, 8.22], [4.557, 2.524, 7.023], [8.149, 4.062, 5.413], [8.451, 0.153, 7.287], [8.473, 1.536, 8.155], [0.685, 6.537, 10.262], [4.031, 10.348, 9.555], [7.405, 5.312, 7.566], [1.422, 8.562, 9.083], [3.285, 7.091, 7.786], [7.002, 2.208, 8.225], [9.685, 7.836, 5.37], [1.803, 6.856, 17.481], [9.296, 3.928, 11.67], [7.908, 6.454, 9.857], [1.706, 2.048, 12.159], [9.565, 1.269, 17.987], [7.654, 8.922, 12.638], [4.907, 10.189, 12.203], [8.974, 0.941, 9.566], [2.932, 0.612, 10.421], [4.376, 4.826, 8.145], [1.503, 1.238, 10.786], [5.88, 5.268, 11.347], [8.548, 8.67, 13.92], [0.83, 3.732, 9.385], [0.984, 4.418, 7.902], [9.509, 8.683, 9.663], [6.991, 1.22, 17.902], [9.368, 2.627, 7.395], [10.452, 3.882, 12.781], [7.318, 6.586, 5.24], [1.026, 5.926, 5.644], [5.529, 4.662, 5.785], [9.225, 1.409, 20.274], [3.779, 6.651, 23.782], [6.266, 1.404, 25.541], [3.779, 10.15, 23.784], [6.502, 3.164, 21.514], [6.308, 6.651, 23.585], [1.061, 6.647, 23.606], [5.219, 4.837, 21.953], [6.265, 4.902, 25.539], [3.466, 1.397, 25.602], [5.444, 2.992, 19.759], [8.706, 8.399, 25.605], [1.02, 4.897, 25.562], [6.266, 8.407, 25.535], [9.035, 3.144, 23.79], [7.806, 6.622, 19.929], [1.409, 10.125, 21.458], [4.053, 8.476, 19.943], [5.105, 8.501, 21.849], [10.425, 4.879, 21.957], [7.635, 8.4, 21.709], [6.308, 10.158, 23.581], [2.318, 6.648, 25.185], [2.757, 10.228, 19.711], [1.219, 6.637, 21.536], [9.124, 4.944, 20.289], [10.153, 1.396, 24.085], [6.565, 10.208, 21.559], [7.559, 10.149, 25.169], [2.448, 8.26, 21.305], [1.062, 10.149, 23.604], [7.744, 1.417, 21.768], [2.347, 5.074, 21.145], [2.317, 3.146, 25.185], [8.947, 6.731, 15.891], [10.15, 4.896, 24.087], [8.127, 2.865, 16.409], [7.558, 6.648, 25.172], [2.317, 10.148, 25.186], [9.035, 10.147, 23.788], [10.418, 8.446, 21.971], [2.48, 1.36, 21.66], [6.31, 3.147, 23.582], [1.415, 3.199, 21.371], [7.964, 1.107, 14.397], [5.152, 1.397, 21.868], [7.558, 3.145, 25.171], [3.466, 8.398, 25.601], [4.897, 4.9, 24.066], [6.368, 6.564, 21.471], [7.021, 3.263, 18.144], [1.063, 3.142, 23.603], [3.781, 3.149, 23.786], [9.062, 8.349, 20.32], [3.953, 1.429, 20.077], [7.964, 3.069, 19.959], [4.896, 8.402, 24.063], [4.898, 1.4, 24.065], [0.718, 7.926, 16.935], [1.022, 8.399, 25.562], [8.704, 4.895, 25.603], [1.335, 5.404, 17.974], [10.151, 8.398, 24.087], [8.613, 4.713, 18.233], [10.464, 1.383, 21.868], [1.634, 1.971, 17.35], [1.022, 1.4, 25.562], [8.708, 1.395, 25.604], [2.739, 7.531, 18.62], [9.036, 6.648, 23.793], [3.465, 4.9, 25.6], [10.487, 10.069, 19.976], [10.458, 3.206, 19.924], [3.796, 4.819, 19.065], [8.356, 8.591, 18.296], [1.161, 2.88, 13.906], [4.307, 1.514, 17.91], [3.49, 3.899, 16.691], [6.813, 9.767, 18.26], [5.224, 1.319, 12.11], [2.809, 10.454, 16.137], [4.349, 3.98, 12.481], [6.349, 9.853, 12.973], [3.738, 9.584, 13.073], [1.016, 10.198, 17.758], [2.985, 2.428, 14.478], [7.197, 9.924, 16.369], [3.209, 1.716, 16.442], [2.917, 7.648, 13.888], [7.926, 10.243, 19.971], [5.549, 8.438, 18.06], [9.826, 8.206, 15.284], [10.56, 2.064, 15.028], [5.389, 10.199, 19.834], [2.422, 5.984, 12.319], [2.687, 2.934, 19.781], [10.482, 3.652, 17.164], [5.881, 4.778, 17.722], [0.714, 7.87, 14.166], [5.004, 6.686, 19.993], [1.464, 4.485, 15.074], [8.409, 0.95, 16.352], [9.822, 10.042, 16.001], [7.251, 6.582, 17.501], [6.274, 3.182, 13.641], [10.34, 6.696, 20.046], [7.698, 4.879, 21.693], [7.047, 1.751, 12.948]]}, "run_times": ["melt and quench of 2 cells with the learned potential PET-MAD, 64 runs (180 atoms): 2,250 to 5,180 s each on 4 vCPUs (AMD EPYC, Intel Xeon).", "r²SCAN relaxation, 128 runs (180 atoms): 137 to 967 s each on 16 vCPUs (AMD EPYC, Intel Xeon).", "HSE06 single point, 4 runs (180 atoms): 591 to 1,078 s each on 16 vCPUs (AMD EPYC, Intel Xeon)."]}